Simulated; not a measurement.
{"material": "amorphous La₀.₇Si₀.₃O₁.₆₅ on monolayer MoS₂", "family": "amorphous insulators on monolayer channels", "design": {"channel": "MoS2", "host": "La", "guest": "Si", "share": 0.3, "nitrogen": 0}, "what": "one periodic stack of amorphous La₀.₇Si₀.₃O₁.₆₅ and monolayer MoS₂, with two interfaces", "formula": "La28Mo12H8O70S24Si12", "method": "A stack is periodic, with one perfect trigonal prismatic sheet of 12 formula units between the two faces of a film of the insulator. The film was melted and quenched alone by the learned potential PET-MAD, with every mass set to 25 u, and four hydrogens on each face, which extra anions balance (two H₂O in an oxide). Restraints kept it within 21 Å, the anions apart, and each hydrogen on an anion near its face. That potential, with D3's dispersion, laid the sheet on the film and set the stack's height. Then r²SCAN+rVV10 relaxed its atoms for up to about eight steps at Γ, and r²SCAN at one other k-point lined up the sheet and the film's middle by the potentials at their atoms. The insulator's edges are medians over 6 cells of the glass alone, which PET-MAD quenched and r²SCAN relaxed. They are from PBE0 with 1/ε∞ of exact exchange, in one snapshot of PET-MAD's zero-point and 300 K vibrations. The sheet is cut from the 2H crystal, as r²SCAN+rVV10 relaxes that. Its edges are the free sheet's in HSE06, each moved as spin–orbit coupling moves r²SCAN's. The code is our DFT code, but for the crystal, the spin–orbit shifts and the glass's ε∞, which are VASP's.", "check_against_measurements": {"summary": "This method failed its check, against 20 barriers for holes by photoemission on MoS₂ and WS₂ of one or more layers. A change of insulator was 1.31 eV off (root mean square), where 0.5 was allowed and predicting no change gives 1.28. The values were 1.0 eV off, and the worst, one each of TiO₂ and ZnO, 2.5 eV. Three changes of channel on silica were 0.95 eV off, against 0.57. Six conduction edges by internal photoemission were from 0.4 eV too low to 1.4 eV too high. These figures are from before hydrogen was tethered to the anions in the melt. The channel's gap, which the barrier for electrons subtracts, is unchecked, as are the density, the permittivity and the bonds.", "properties": {}}, "caveats": ["The barriers rest on the dipoles of the film's faces, which the potential and the assumed amount of hydrogen set, and the standard errors leave that out. The potential feels no long-range field, and nothing keeps a film unpolarised. So a stack's barriers are for the film's middle, between faces whose own can differ by 2 eV. An insulator that is grown on a sheet may meet it quite differently, and its screening of the sheet's gap isn't included.", "A stack has a gap if r²SCAN gives it over 0.3 eV at its one k-point. The others are averaged in, and the mean is unsound if they are the majority.", "By our own rule, a cell is partly crystallised if its cations' strongest Bragg peak is over half a perfect crystal's. Glassy ones have 0.15 to 0.4 of it, and some lie between.", "The hybrid's gaps of these glasses can miss those of real films by about 2 eV either way. Silica's is 9.9 eV against a measured 8.9 (Afanas'ev and Stesmans, 2000).", "The quick quench leaves defects in some films, such as molecules of water, or silicon with under four anions."], "this_stack": {"electron_barrier_ev": 4.108, "hole_barrier_ev": -0.166, "r2scan_gap_at_one_k_point_ev": 0.76}, "mean_of_all_stacks": {"electron_barrier_ev": 3.73, "hole_barrier_ev": 0.213, "percent_with_a_gap": 93.75}, "partly_crystallised": false, "strongest_bragg_peak_of_the_cations": 0.226, "closest_pair_across_without_hydrogen": {"atoms": "S–O", "angstrom": 2.9}, "hydrogens_on_no_anion": 0, "oxygens_with_two_or_more_hydrogens": 0, "silicons_with_under_four_anions": 0, "quench_ps": 15.0, "structure_from_learned_potential": {"lattice_angstrom": [[11.0, 0.0, 0.0], [-5.5, 9.526, 0.0], [0.0, 0.0, 24.379]], "sites_fractional": [["Mo", 0.1697, 0.6583, 0.0585], ["S", 0.8336, 0.3219, 0.9972], ["S", 0.8351, 0.3243, 0.1235], ["Mo", 0.3354, 0.9892, 0.0577], ["S", 0.0017, 0.6573, 0.9948], ["S", 0.0035, 0.6594, 0.1223], ["Mo", 0.1701, 0.1577, 0.0588], ["S", 0.834, 0.8244, 0.9953], ["S", 0.8362, 0.8243, 0.1225], ["Mo", 0.336, 0.491, 0.0595], ["S", 0.0023, 0.1581, 0.9955], ["S", 0.0029, 0.1587, 0.1224], ["Mo", 0.501, 0.8237, 0.0592], ["S", 0.1686, 0.4892, 0.9959], ["S", 0.1695, 0.4923, 0.123], ["Mo", 0.503, 0.3239, 0.0592], ["S", 0.1692, 0.9917, 0.9938], ["S", 0.1704, 0.9899, 0.1211], ["Mo", 0.6685, 0.6574, 0.0591], ["S", 0.3372, 0.3251, 0.9964], ["S", 0.3357, 0.3241, 0.1231], ["Mo", 0.8349, 0.9906, 0.0594], ["S", 0.5024, 0.6573, 0.9956], ["S", 0.5021, 0.658, 0.123], ["Mo", 0.6672, 0.1554, 0.0597], ["S", 0.3364, 0.8237, 0.9944], ["S", 0.3344, 0.8242, 0.1222], ["Mo", 0.8356, 0.4916, 0.0594], ["S", 0.5033, 0.1576, 0.9947], ["S", 0.4995, 0.154, 0.122], ["Mo", 0.0026, 0.8244, 0.058], ["S", 0.6691, 0.4909, 0.9953], ["S", 0.6702, 0.4928, 0.123], ["Mo", 0.0026, 0.3248, 0.0597], ["S", 0.6691, 0.9902, 0.9957], ["S", 0.6683, 0.9898, 0.1235], ["Si", 0.0296, 0.8377, 0.6971], ["O", 0.0921, 0.8739, 0.5499], ["La", 0.7284, 0.1615, 0.6539], ["La", 0.9292, 0.5938, 0.5671], ["La", 0.8158, 0.4917, 0.2901], ["O", 0.5546, 0.9668, 0.8616], ["O", 0.921, 0.1735, 0.849], ["O", 0.2878, 0.3588, 0.638], ["Si", 0.5955, 0.8386, 0.593], ["La", 0.5487, 0.2343, 0.5049], ["O", 0.0895, 0.1137, 0.79], ["La", 0.1569, 0.9408, 0.4571], ["O", 0.9639, 0.7633, 0.7555], ["O", 0.9817, 0.9501, 0.6807], ["O", 0.7477, 0.4016, 0.6348], ["O", 0.7135, 0.9316, 0.548], ["O", 0.2029, 0.9149, 0.6895], ["O", 0.3897, 0.0077, 0.7698], ["O", 0.7119, 0.6397, 0.8719], ["Si", 0.9046, 0.4811, 0.4416], ["O", 0.0209, 0.0847, 0.5142], ["La", 0.6894, 0.7708, 0.7214], ["O", 0.1938, 0.8491, 0.8524], ["La", 0.7161, 0.2397, 0.83], ["O", 0.5967, 0.2864, 0.3334], ["O", 0.3196, 0.1978, 0.4532], ["Si", 0.706, 0.8168, 0.3144], ["La", 0.92, 0.9241, 0.581], ["O", 0.5898, 0.3162, 0.2331], ["O", 0.5309, 0.4483, 0.5552], ["La", 0.3113, 0.9241, 0.5855], ["O", 0.9348, 0.9337, 0.8676], ["La", 0.1258, 0.3979, 0.856], ["O", 0.8673, 0.3111, 0.2885], ["O", 0.0584, 0.4513, 0.6837], ["O", 0.5531, 0.4291, 0.4371], ["O", 0.0188, 0.6355, 0.4664], ["O", 0.3032, 0.7848, 0.2981], ["O", 0.7816, 0.6793, 0.5318], ["O", 0.3082, 0.4227, 0.4692], ["O", 0.423, 0.0546, 0.2782], ["O", 0.5667, 0.674, 0.4901], ["La", 0.2646, 0.5626, 0.6212], ["Si", 0.1589, 0.5213, 0.7368], ["O", 0.1134, 0.3925, 0.5508], ["Si", 0.2548, 0.2935, 0.3172], ["Si", 0.3652, 0.9349, 0.3286], ["La", 0.273, 0.0868, 0.8363], ["O", 0.337, 0.6921, 0.4131], ["O", 0.6678, 0.1609, 0.563], ["O", 0.5084, 0.2443, 0.8441], ["La", 0.9461, 0.6863, 0.8507], ["Si", 0.485, 0.2217, 0.2847], ["O", 0.3748, 0.1662, 0.5742], ["La", 0.9826, 0.2005, 0.2568], ["O", 0.4695, 0.0899, 0.6659], ["La", 0.5047, 0.3461, 0.6475], ["O", 0.5492, 0.7035, 0.795], ["O", 0.3277, 0.185, 0.722], ["O", 0.7156, 0.0985, 0.4474], ["La", 0.8517, 0.5031, 0.7182], ["O", 0.9319, 0.1435, 0.6244], ["Si", 0.386, 0.3601, 0.432], ["O", 0.3831, 0.9675, 0.4928], ["O", 0.6, 0.6885, 0.6006], ["O", 0.0198, 0.0149, 0.2302], ["O", 0.3014, 0.6582, 0.7146], ["O", 0.6129, 0.7647, 0.3705], ["O", 0.1059, 0.1587, 0.3312], ["O", 0.2428, 0.9451, 0.3618], ["O", 0.19, 0.4039, 0.7637], ["Si", 0.9417, 0.0468, 0.8225], ["O", 0.6292, 0.5292, 0.7183], ["La", 0.1941, 0.5588, 0.4811], ["O", 0.5772, 0.7516, 0.267], ["La", 0.3651, 0.6325, 0.3309], ["La", 0.2349, 0.2646, 0.5438], ["O", 0.6267, 0.8984, 0.6551], ["La", 0.0345, 0.9086, 0.3158], ["La", 0.5538, 0.4671, 0.8141], ["O", 0.8319, 0.4976, 0.3864], ["O", 0.3536, 0.2487, 0.2832], ["La", 0.104, 0.2069, 0.6975], ["La", 0.8753, 0.1966, 0.5205], ["O", 0.7965, 0.4066, 0.4931], ["Si", 0.3528, 0.0531, 0.7126], ["O", 0.3495, 0.3878, 0.3686], ["O", 0.803, 0.9858, 0.3079], ["O", 0.8012, 0.9539, 0.7847], ["O", 0.9823, 0.389, 0.4337], ["La", 0.7248, 0.1667, 0.3612], ["Si", 0.6125, 0.614, 0.5417], ["La", 0.6758, 0.8196, 0.872], ["O", 0.0272, 0.6945, 0.2806], ["O", 0.0937, 0.5699, 0.7865], ["O", 0.1622, 0.6627, 0.5724], ["La", 0.344, 0.7905, 0.8051], ["O", 0.3052, 0.3294, 0.8662], ["O", 0.5016, 0.9718, 0.3663], ["O", 0.9574, 0.712, 0.6523], ["O", 0.4402, 0.792, 0.5709], ["O", 0.7845, 0.7238, 0.3117], ["O", 0.7711, 0.475, 0.8065], ["O", 0.7633, 0.2593, 0.741], ["La", 0.5276, 0.8749, 0.4611], ["O", 0.3252, 0.6353, 0.879], ["La", 0.7393, 0.6642, 0.4225], ["O", 0.2181, 0.3963, 0.2819], ["O", 0.9561, 0.8541, 0.4066], ["O", 0.9457, 0.4565, 0.8831], ["H", 0.555, 0.2963, 0.196], ["H", 0.1255, 0.7159, 0.2825], ["H", 0.5967, 0.7732, 0.2287], ["H", 0.0711, 0.0089, 0.1993], ["H", 0.3419, 0.3443, 0.9031], ["H", 0.3063, 0.6663, 0.9133], ["H", 0.9233, 0.4389, 0.9215], ["H", 0.5128, 0.9749, 0.8952]]}, "structure_after_r2scan": {"lattice_angstrom": [[11.0, 0.0, 0.0], [-5.5, 9.526, 0.0], [0.0, 0.0, 24.379]], "sites_fractional": [["Mo", 0.1675, 0.6509, 0.0586], ["S", 0.8324, 0.3161, 0.9957], ["S", 0.8345, 0.3179, 0.1234], ["Mo", 0.3349, 0.9838, 0.0583], ["S", 0.0006, 0.6526, 0.995], ["S", 0.0018, 0.6516, 0.1231], ["Mo", 0.1681, 0.1513, 0.0595], ["S", 0.8339, 0.8179, 0.9951], ["S", 0.8348, 0.8179, 0.1238], ["Mo", 0.3346, 0.4842, 0.0599], ["S", 0.0016, 0.151, 0.9949], ["S", 0.0014, 0.1532, 0.1229], ["Mo", 0.501, 0.817, 0.0593], ["S", 0.1683, 0.4831, 0.9951], ["S", 0.1672, 0.4849, 0.1234], ["Mo", 0.5022, 0.3168, 0.0599], ["S", 0.1677, 0.9854, 0.9945], ["S", 0.1695, 0.9836, 0.1222], ["Mo", 0.6685, 0.6516, 0.0592], ["S", 0.3362, 0.3177, 0.9967], ["S", 0.335, 0.3174, 0.1241], ["Mo", 0.8351, 0.9843, 0.0596], ["S", 0.5013, 0.6502, 0.9952], ["S", 0.5014, 0.6511, 0.1236], ["Mo", 0.6669, 0.15, 0.0596], ["S", 0.3352, 0.8175, 0.9946], ["S", 0.3338, 0.8171, 0.123], ["Mo", 0.8349, 0.4851, 0.0591], ["S", 0.5021, 0.1514, 0.9947], ["S", 0.4995, 0.1475, 0.1232], ["Mo", 0.0005, 0.818, 0.0592], ["S", 0.6674, 0.4841, 0.995], ["S", 0.6696, 0.4864, 0.1229], ["Mo", 0.0012, 0.3183, 0.0588], ["S", 0.6687, 0.9839, 0.9955], ["S", 0.6676, 0.9834, 0.1238], ["Si", 0.0284, 0.8358, 0.7023], ["O", 0.1007, 0.885, 0.5502], ["La", 0.7264, 0.1581, 0.6507], ["La", 0.9312, 0.5917, 0.569], ["La", 0.8246, 0.4897, 0.2945], ["O", 0.5322, 0.9511, 0.8672], ["O", 0.8879, 0.19, 0.8526], ["O", 0.2856, 0.3534, 0.6369], ["Si", 0.5998, 0.8377, 0.5947], ["La", 0.5539, 0.2319, 0.5004], ["O", 0.0659, 0.1425, 0.7979], ["La", 0.1649, 0.9402, 0.4559], ["O", 0.9388, 0.7596, 0.7578], ["O", 0.9931, 0.956, 0.6831], ["O", 0.749, 0.405, 0.6333], ["O", 0.7175, 0.9342, 0.5499], ["O", 0.2014, 0.9039, 0.7082], ["O", 0.421, 0.0268, 0.7727], ["O", 0.7095, 0.6358, 0.8759], ["Si", 0.9074, 0.4841, 0.4421], ["O", 0.0166, 0.0873, 0.514], ["La", 0.6957, 0.7701, 0.7233], ["O", 0.1824, 0.8557, 0.8487], ["La", 0.6645, 0.1966, 0.8211], ["O", 0.6077, 0.2676, 0.3314], ["O", 0.326, 0.2009, 0.4494], ["Si", 0.7161, 0.8218, 0.3151], ["La", 0.9256, 0.9279, 0.5823], ["O", 0.6079, 0.3139, 0.2301], ["O", 0.536, 0.4502, 0.5548], ["La", 0.3163, 0.9268, 0.5854], ["O", 0.9111, 0.9591, 0.8764], ["La", 0.1182, 0.3947, 0.8504], ["O", 0.8812, 0.3116, 0.2892], ["O", 0.0521, 0.449, 0.6819], ["O", 0.5616, 0.4347, 0.4359], ["O", 0.0209, 0.6397, 0.4662], ["O", 0.2984, 0.7782, 0.29], ["O", 0.7887, 0.6829, 0.5322], ["O", 0.3145, 0.4254, 0.4685], ["O", 0.4199, 0.0517, 0.2714], ["O", 0.572, 0.6767, 0.4913], ["La", 0.2628, 0.5598, 0.6197], ["Si", 0.1541, 0.5288, 0.7337], ["O", 0.1127, 0.3913, 0.5493], ["Si", 0.2789, 0.3061, 0.3137], ["Si", 0.3653, 0.9286, 0.3211], ["La", 0.2516, 0.0922, 0.8328], ["O", 0.3428, 0.6955, 0.4134], ["O", 0.6609, 0.1548, 0.5622], ["O", 0.4821, 0.2358, 0.8507], ["La", 0.9378, 0.67, 0.851], ["Si", 0.499, 0.2191, 0.2818], ["O", 0.3811, 0.1688, 0.5706], ["La", 0.0033, 0.212, 0.2579], ["O", 0.4554, 0.0885, 0.6658], ["La", 0.5044, 0.3431, 0.6448], ["O", 0.5494, 0.6912, 0.7957], ["O", 0.3168, 0.177, 0.7308], ["O", 0.7024, 0.1058, 0.4476], ["La", 0.8429, 0.4957, 0.7191], ["O", 0.934, 0.1454, 0.6257], ["Si", 0.3944, 0.3657, 0.4308], ["O", 0.3821, 0.9608, 0.4922], ["O", 0.6082, 0.6899, 0.6019], ["O", 0.0176, 0.0125, 0.2248], ["O", 0.2935, 0.669, 0.7119], ["O", 0.627, 0.775, 0.3722], ["O", 0.1323, 0.1651, 0.3253], ["O", 0.2494, 0.9426, 0.3573], ["O", 0.197, 0.4198, 0.7606], ["Si", 0.9138, 0.0638, 0.8284], ["O", 0.6289, 0.5245, 0.7203], ["La", 0.1944, 0.5585, 0.4799], ["O", 0.5902, 0.7661, 0.2665], ["La", 0.3774, 0.6452, 0.3313], ["La", 0.2368, 0.262, 0.5417], ["O", 0.6315, 0.8975, 0.657], ["La", 0.0385, 0.9076, 0.3141], ["La", 0.5513, 0.4633, 0.8149], ["O", 0.8337, 0.5056, 0.3881], ["O", 0.3864, 0.2728, 0.2798], ["La", 0.0996, 0.2128, 0.6973], ["La", 0.8777, 0.1988, 0.519], ["O", 0.8034, 0.408, 0.4945], ["Si", 0.354, 0.0537, 0.718], ["O", 0.3621, 0.3977, 0.3672], ["O", 0.8183, 0.9909, 0.3082], ["O", 0.7798, 0.963, 0.7888], ["O", 0.9844, 0.3923, 0.4311], ["La", 0.7291, 0.1446, 0.3585], ["Si", 0.619, 0.6162, 0.5424], ["La", 0.6568, 0.8089, 0.8725], ["O", 0.0276, 0.6939, 0.2747], ["O", 0.0825, 0.5724, 0.7832], ["O", 0.166, 0.6632, 0.5705], ["La", 0.328, 0.7924, 0.8024], ["O", 0.2938, 0.3314, 0.87], ["O", 0.5039, 0.9537, 0.3545], ["O", 0.9688, 0.7149, 0.6554], ["O", 0.4447, 0.7914, 0.5724], ["O", 0.7888, 0.7244, 0.3105], ["O", 0.7628, 0.4546, 0.8126], ["O", 0.7406, 0.2517, 0.7361], ["La", 0.531, 0.8733, 0.4649], ["O", 0.3154, 0.6367, 0.8777], ["La", 0.7488, 0.671, 0.4245], ["O", 0.2385, 0.4058, 0.278], ["O", 0.9654, 0.8618, 0.4036], ["O", 0.9942, 0.5013, 0.8967], ["H", 0.5648, 0.3467, 0.204], ["H", 0.1263, 0.715, 0.2759], ["H", 0.6001, 0.8311, 0.238], ["H", 0.0943, 0.0206, 0.2028], ["H", 0.3462, 0.3493, 0.9036], ["H", 0.2767, 0.6657, 0.9072], ["H", 0.9099, 0.4245, 0.9121], ["H", 0.4759, 0.954, 0.897]]}, "definitions": "The barrier for holes is the channel's valence edge less the insulator's, and that for electrons is the insulator's conduction edge less the channel's. By our own rule, the glass's valence edge passes over one filled level for every 20 anions, which in oxides usually puts it 0.2 to 0.7 eV under the highest, and with nitrogen can put it further. Its conduction edge passes over up to as many empty levels that are spread over fewer than ten atoms.", "run_times": ["r²SCAN and HSE06 on the channel in our DFT code, 2 runs (3 to 12 atoms): 8 to 30 s each on 16 vCPUs (AMD EPYC, Intel Xeon).", "melt, quench and vibrations of the glass with PET-MAD, 6 runs (98 atoms): 1,743 to 2,119 s each on 4 vCPUs (AMD EPYC).", "r²SCAN relaxation of the glass in our DFT code, 6 runs (98 atoms): 202 to 848 s each on 16 vCPUs (AMD EPYC, Intel Xeon).", "levels of the glass in our DFT code, once with HSE06 and twice with dielectric-dependent PBE0, 6 runs (98 atoms): 207 to 514 s each on 16 vCPUs (AMD EPYC).", "melt and quench of the film with PET-MAD, 16 runs (118 atoms): 1,985 to 2,770 s each on 4 vCPUs (AMD EPYC).", "relaxation of the sheet on the film with PET-MAD and D3, 16 runs (154 atoms): 447 to 1,553 s each on 4 vCPUs (AMD EPYC).", "r²SCAN+rVV10 relaxation of the stack in our DFT code, 16 runs (154 atoms): 77 to 162 s each on 16 vCPUs (AMD EPYC, Intel Xeon)."]}